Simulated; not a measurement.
{"formula": "Li2GeO3", "space_group": "Cmc2_1", "property": "point defect", "of": {"defect": "Nd on Li's site"}, "method": {"name": "HSE06 supercell at one k-point, with the atoms held where r²SCAN left them after a search in PBEsol, and corrected for its size, with the 4f electrons of Nd held in the core, as many as Nd³⁺ has", "program": "VASP 6.6.1, with our DFT code for the band gap and the permittivities, and pydefect 0.10.1 for the correction", "known_error": "This sort of defect wasn't checked systematically, but donors' levels deeper than 0.1 eV were 0.3 eV from measured ones on average, and anion vacancies' 0.5 eV; any level at which the 4f shell of Nd gains or loses an electron is missing, and so is any charge that needs one."}, "notes": ["Charges from +2 to 0 were calculated, in a supercell of 72 atoms whose images lie 9.6 Å apart. There, at one mean-value k-point, away from Γ, VASP relaxed twelve defect structures with PBEsol, and then, with r²SCAN, the best at each charge that the defect held. A relaxation stops, often at its first step in the second functional, once it is predicted to gain under 4 meV more in the first or 8 meV in the second, and that gain is counted. One that runs out of steps may have up to 50 meV left. The size correction (after Kumagai and Oba) uses a static permittivity of 5.8 to 7.5 by axis.", "Only the nearest neighbours are listed, so longer bonds may be left out.", "The remaining notes are on the crystal's structure and ground state.", "The gap in r²SCAN is typically 20 to 30% too narrow, by our tests."], "caution": "Some of these results are doubtful; see the notes after them.", "structure": {"cell": {"a": 9.583, "b": 5.449, "c": 4.852}, "sites": [["Li", "8b", 0.1755, 0.158, 0], ["Ge", "4a", 0, 0.3209, 0.4912], ["O", "4a", 0, 0.3655, 0.8621], ["O", "8b", 0.1532, 0.1813, 0.3974]], "relaxed_in": "r²SCAN", "starting_structure": "a measured one from the Crystallography Open Database"}, "values": {"host_band_gap_eV": 5.67, "stable_charges": [2, 0], "further_charges_may_be_stable": true, "transition_levels": [{"charges": "+2/0", "above_valence_band_eV": 3.92, "below_conduction_band_eV": 1.75}]}, "ground_state": {"method": "r²SCAN", "program": "our DFT code", "energy_above_hull_meV_per_atom": 5, "magnetic_order": "none"}, "notes_on_the_results": {"notes": ["VASP then ran HSE06 on three of the defect's structures and on the perfect cell, with the atoms held. Those are the states that were stable in r²SCAN or might become so, and the hybrid hasn't tested any other charge. The valence-band top is the perfect cell's highest level, moved by r²SCAN's step from its k-point to the true top, and the gap of 5.7 eV is HSE06's by our DFT code.", "As the Fermi level rises through the gap, the defect's charge goes from +2 to 0. (+2/0) lies 3.92 eV above the valence-band top and 1.75 eV below the conduction-band bottom. It takes more than one electron at once (negative U), and there the charge +1 lies 0.63 eV higher. No negative state was found to be stable in the gap.", "Counting from the valence-band top, the study from r²SCAN's energies, in the same gap, has (+2/0) at 3.86 eV.", "At a charge of +2, it has 5 O at 2.20 to 2.47 Å, where Li had 4 O at 1.93 to 2.13 Å. At a charge of 0, it has 5 O at 2.25 to 2.43 Å, where Li had 4 O at 1.93 to 2.13 Å, and one O atom has moved 1.0 Å towards the defect's site.", "The 4f electrons of Nd are held in the core, so any band edge, level or trapping that they would bring is left out. No run was made at a negative charge, since the search stops where PBEsol shows no level of the defect's own for more electrons, so such a state isn't ruled out.", "HSE06 often makes so wide a gap too narrow, by a few tenths of an eV or, in the widest, by over 2 eV, so levels may lie further from one edge or both than is given, and one just inside the true gap may be missed.", "The remaining notes are on the crystal's structure and ground state.", "The crystal lies 5 meV per atom above another structure of this formula, one built by analogy with a form of Li₂SnO₃, in space group C2/c."]}, "run_times": {"this_property": ["Our DFT code, r²SCAN single point (12 atoms, 96 k-points): 5 s on 4 vCPUs (Intel Xeon 6975P-C).", "Our DFT code, HSE06 single point with band energies (12 atoms, 48 k-points, bands at 3 k-points): 31 s on 16 vCPUs (AMD EPYC).", "Our DFT code, r²SCAN single point with band energies (12 atoms, 162 k-points, bands at 4 k-points): 13 s on 4 vCPUs (AMD EPYC).", "Our DFT code, r²SCAN DFPT Γ-point phonons, permittivity and Born charges with their ground state (12 atoms, 96 k-points, further k-points of its own for the field's response): 35 s on 4 vCPUs (AMD EPYC 9R45).", "pydefect, finite-size charge corrections, 11 runs: 2 to 3 s each on 4 vCPUs, summing to 28 s.", "Its runs, timed or not, include those on the perfect crystal, and the semilocal search for the defect's structures."]}}